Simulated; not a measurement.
{"formula": "CeRu4P12", "space_group": "Im-3", "property": "relaxed structure and ground state", "method": {"name": "r²SCAN+rVV10", "program": "dft", "in_general": "The crystal is relaxed with density functional theory in a plane-wave PAW code, using r²SCAN+rVV10, with spin. That is r²SCAN, a meta-GGA functional, with the nonlocal rVV10 term for dispersion forces. DFT starts from a learned potential's guess (PET-MAD or PET-OMat) where that lies near the starting structure, and from the starting structure too where the guess goes far. A few collinear magnetic orders are tried wherever a moment survives, and the relaxation keeps the starting symmetry unless such an order lowers it. All this is at 0 K, for perfectly ordered crystals, without zero-point energy, spin–orbit coupling or a Hubbard U."}, "notes": ["r²SCAN leaves the 4f electron of trivalent Ce at the Fermi level, which can make an insulator a metal. A partly filled 4f shell has several states in r²SCAN, and a calculation can end in one that is up to 0.1 eV per atom above the lowest."], "caution": "Some of these results are doubtful; see the notes after them.", "structure": {"cell": {"a": 8.048}, "sites": [["Ce", "2a", 0, 0, 0], ["Ru", "8c", 0.25, 0.25, 0.25], ["P", "24g", 0, 0.1437, 0.3567]], "relaxed_in": "r²SCAN+rVV10", "starting_structure": "a calculated one from the Materials Project", "before_relaxation": {"space_group": "Im-3", "cell": {"a": 8.055}, "sites": [["Ce", "2a", 0, 0, 0], ["Ru", "8c", 0.25, 0.25, 0.25], ["P", "24g", 0, 0.1433, 0.3565]]}}, "values": {"volume_Å3_per_atom": 15.33, "density_g_per_cm3": 5.84, "formation_energy_eV_per_atom": -0.785, "cohesive_energy_eV_per_atom": 5.12, "band_gap_eV": 0.43, "least_direct_gap_eV": 0.51, "magnetic_order": "antiferromagnetic", "net_spin_moment_μB_per_formula_unit": 0.0, "largest_atomic_spin_moment_μB": 0.67}, "notes_on_the_results": {"notes": ["Relaxed CeRu₄P₁₂: space group Im-3, 17 atoms in the primitive cell, 15.33 Å³ per atom, 5.84 g/cm³", "Neighbours: Ce has 12 P at 3.09 Å and 8 Ru at 3.48 Å. Ru has 6 P at 2.35 Å and 2 Ce at 3.48 Å [RuP₆ octahedron, angles 82 to 98°]. P has 2 P at 2.31 Å, 2 Ru at 2.35 Å and 1 Ce at 3.09 Å.", "Formation energy: −0.785 eV per atom, from fcc Ce (space group Fm-3m), hcp Ru (space group P6_3/mmc) and black P (space group Cmce; measured enthalpies usually start from red P or else from white P, which lies higher).", "Magnetism: undecided, since the states that were compared may fill their orbitals differently. The results here are for the one that ends lowest, which is antiferromagnetic, with no net moment. Spins are opposed in all of the Ce–Ce pairs at 6.97 Å and in none at 8.05 Å. The spins form alternating (100) layers, 4.0 Å apart. The moments within atomic spheres, whose radii are about 0.4 of each atom's shortest bond and so grow with it, are Ce ±0.67 μB. With these spins parallel, the net moment is 0.22 μB per formula unit, which counts the spin outside the spheres too.", "This is the lowest state found from four collinear starts. On the structure relaxed from parallel spins, rougher runs with fewer k-points give the states these energies in meV per Ce, by the share of Ce–Ce pairs that are opposed: this order (all at 6.97 Å), −33; half at 6.97 Å, −13.0; parallel, 0; no moments, +21. With the full k-points, and relaxed only where that promised a gain, this state lies 35 meV per Ce below parallel spins. Relaxing this order promised next to no gain, so its structure is the one to which the parallel start relaxed. In the list, the state at 0 is a metal.", "In our runs on such 4f spins, the parallel order and the best opposed one mostly lie within a few meV, so a difference this large probably comes from another filling of the 4f orbitals. It isn't counted as a coupling of the spins, and the order is in doubt.", "Band gap (r²SCAN+rVV10): 0.43 eV, indirect. The least direct gap is 0.51 eV. That is in the zone of the magnetic cell, which is twice as large as the crystal's primitive cell and folds its bands."], "on_the_method": {"caveats": ["In our runs on such 4f spins, the parallel order and the best opposed one mostly lie within a few meV, so a difference this large probably comes from another filling of the 4f orbitals. It isn't counted as a coupling of the spins, and the order is in doubt."]}}, "run_times": {"this_calculation": ["r²SCAN+rVV10 single point, 4 runs (17 atoms): from 15 s (5×5×5 k-mesh, light settings) to 4.2 min (32 k-points, spin-polarised) on 4 vCPUs (Intel Xeon), summing to 5.8 min.", "r²SCAN+rVV10 single point, 6 runs (spin-polarised): from 20 s (17 atoms, 6×6×6 k-mesh, light settings) to 1.8 min (34 atoms, 5×5×5 k-mesh) on 16 vCPUs (AMD EPYC), summing to 6.8 min.", "r²SCAN+rVV10 relaxation (17 atoms, 6×6×6 k-mesh, spin-polarised, 4 steps): 52 s on 16 vCPUs (AMD EPYC).", "r²SCAN+rVV10 single point with band energies, 2 runs (34 atoms, 5×5×5 k-mesh, spin-polarised): 2.1 min (bands at 23 k-points) and 2.5 min (bands at 32 k-points) on 16 vCPUs (AMD EPYC).", "Together these used 3.6 vCPU-hours."]}}